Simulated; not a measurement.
{"formula": "Mo6GeSi", "space_group": "Pm-3", "property": "optical response and colour of a metal", "method": {"name": "r²SCAN", "program": "dft", "known_error": "In our tests on 21 metals, its reflectance near 633 nm missed the measured one by 4 percentage points in the median, but by 19 to 28 in copper, TiN and AuAl₂, and in an earlier test by 38 in VN."}, "notes": ["The spectrum is that of independent particles, without local fields or spin–orbit coupling. The free electrons' damping isn't calculated, but taken as 0.1 eV. The transitions between bands are smeared by 0.1 eV, and their lifetimes, which would smooth peaks and dips, are left out.", "A reflectance is a flat surface's at normal incidence, and the colour is that of its mirror reflection in daylight. They and ε are means over polarisations. The film is free-standing and has that mean ε, and the sunlight is AM1.5G. The sphere is far smaller than the wavelength, and a value for a range is a mean over photon energy.", "The lowest plasmon is taken as the first energy at which ε₁ rises through zero with an ε₂ under 2, or under 5 if that zero is sharp. The strongest peak of energy loss can lie far higher. Over 8 eV ε₁ often grazes zero, so the plasmon can be many eV wide, and another zero could have counted. Its energy hasn't been tested against measurement."], "structure": {"cell": {"a": 4.909}, "sites": [["Mo", "6f", 0.2523, 0, 0.5], ["Ge", "1a", 0, 0, 0], ["Si", "1b", 0.5, 0.5, 0.5]], "relaxed_in": "r²SCAN", "starting_structure": "a calculated one from the Open Quantum Materials Database"}, "values": {"unscreened_plasma_energy_of_free_electrons_eV": 5.8, "lowest_plasmon_eV": 22.47, "interband_onset_eV": null, "reflectance_percent": {"450 nm": 60, "550 nm": 58, "633 nm": 58, "650 nm": 58}, "permittivity_at_633_nm": {"ε1": 7.6, "ε2": 33}, "interband_ε2": {"0.5 eV": 83, "0.75 eV": 40, "1 eV": 34, "1.25 eV": 29, "1.5 eV": 27, "2 eV": 32, "3 eV": 24, "5 eV": 11}, "colour_CIELAB": {"L*": 81, "a*": 0, "b*": -2, "C*": 2}, "sunlight_absorbed_by_an_opaque_piece_percent": 38, "daylight_through_a_10_nm_film_percent": 13, "absorption_of_a_small_sphere_in_water_um2_per_um3": {"400 to 700 nm": 8.4, "700 to 1350 nm": 4.3}, "mean_interband_ε2_from_800_to_2500_nm": 38}, "ground_state": {"method": "r²SCAN", "program": "dft", "energy_above_hull_meV_per_atom": 2, "magnetic_order": "none"}, "notes_on_the_results": {"notes": ["The mean ε₁ first rises through zero at 1.35 eV, but with an ε₂ of 27 that is too damped to count as a plasmon. The lowest zero that is sharp, or has little loss, is the plasmon at 22.47 eV.", "Up to 8 eV, the mean ε₂ of the transitions between bands has a local peak of 35 at 2.4 eV. It is already over 1 at 0.3 eV, the lowest energy that is looked at, so no onset is given. A clear window, in which it stays under 1 just above the plasmon, is looked for only where the plasmon lies under 5 eV.", "The absorption of a small sphere of it in water has no strong, clear peak between 0.5 and 5 eV, but rises to 45 μm² per μm³ by 5 eV. The sphere's plasmon needs ε₁ near −3.5 and a small ε₂."]}, "run_times": {"this_property": ["r²SCAN single point with independent-particle optics (8 atoms, 500 k-points, 121 bands, k·p interpolation between the k-points): 47 s on 4 vCPUs (AMD EPYC)."]}}